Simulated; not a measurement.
{"formula": "Li4Y3BiS8", "space_group": "R-3m", "property": "band gap", "method": {"name": "HSE06, without phonons or spin–orbit coupling, but for the values that name the coupling", "program": "dft", "known_error": "In our tests on 56 compounds of Tl, Pb or Bi, HSE06 without spin–orbit coupling missed the measured gap by 0.5 eV on average, and was usually too wide."}, "notes": ["Whether the gap is direct is left open, since the calculated cell is nearly 4 copies of a smaller one, whose bands it folds together.", "The change that spin–orbit coupling makes to the gap is from HSE06 made self-consistent with it.", "In our tests on 16 gaps under 4 eV, HSE06 with the coupling was 0.2 eV narrower than measured on average, and it can be 1 eV narrower in an ionic crystal."], "structure": {"cell": {"a": 7.86, "c": 18.608}, "sites": [["Li", "3a", 0, 0, 0], ["Li", "9e", 0.5, 0, 0], ["Y", "9d", 0.5, 0, 0.5], ["Bi", "3b", 0, 0, 0.5], ["S", "6c", 0, 0, 0.2494], ["S", "18h", 0.1637, 0.8363, 0.0823]], "relaxed_in": "r²SCAN", "starting_structure": "a calculated one from the Alexandria database"}, "values": {"band_gap_eV": 2.82, "gap_type": null, "least_direct_gap_eV": null, "band_gap_with_spin_orbit_eV": 2.47}, "ground_state": {"method": "r²SCAN", "program": "dft", "energy_above_hull_meV_per_atom": 3, "band_gap_eV": 2.39, "band_gap_with_spin_orbit_eV": 2.15, "magnetic_order": "none"}, "run_times": {"this_property": ["HSE06 single point with band energies (16 atoms, 3×3×3 k-mesh, bands at 4 k-points): 26 s on 16 vCPUs (Intel Xeon).", "HSE06 single point (16 atoms, 16 k-points): 16 s on 16 vCPUs (Intel Xeon).", "HSE06+SOC single point (16 atoms, 16 k-points): 46 s on 16 vCPUs (Intel Xeon).", "Together these used 23 vCPU-minutes."]}}